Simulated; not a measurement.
{"formula": "Ba4TiIrO8", "space_group": "Cmmm", "property": "a calculation that gave no result", "of": {"calculation": "magnetocrystalline anisotropy", "settings": {"functional": "r2SCAN", "self-consistent": false}}, "method": {"name": "magnetocrystalline anisotropy, for the crystal as relaxed in r²SCAN", "program": "dft"}, "notes": ["The remaining notes are on the crystal's structure and ground state.", "The magnetic orders were compared without spin–orbit coupling, which is strong on Ir, and can change which is lowest.", "r²SCAN can choose the wrong magnetic order, or give one to a crystal that really has none."], "caution": "The crystal's structure or ground state is in some doubt; see the notes after the results.", "structure": {"cell": {"a": 5.714, "b": 13.293, "c": 5.664}, "sites": [["Ba", "4i", 0, 0.3566, 0], ["Ba", "4j", 0, 0.1442, 0.5], ["Ti", "2a", 0, 0, 0], ["Ir", "2c", 0.5, 0, 0.5], ["O", "4i", 0, 0.1489, 0], ["O", "4j", 0, 0.3478, 0.5], ["O", "8o", 0.2451, 0, 0.2493]], "relaxed_in": "r²SCAN", "starting_structure": "a calculated one, made by putting other elements into a structure from the Materials Project or the Crystallography Open Database and relaxing it with the learned potential PET-OMat"}, "ground_state": {"method": "r²SCAN", "program": "dft", "energy_above_hull_meV_per_atom": 0, "magnetic_order": "antiferromagnetic"}, "notes_on_the_results": {"notes": ["The anisotropy is not settled, since second variation couldn't be solved, and self-consistent runs alone aren't made for an order of so low a symmetry. The finest k-mesh has 36 points, with a smearing of 0.05 eV.", "The remaining notes are on the crystal's structure and ground state.", "Without a U, the gap in r²SCAN of a compound with moments on an open d shell can be several times too narrow.", "Spin–orbit coupling takes the ground state's largest spin moment from 0.45 to 0.28 μB."]}, "run_times": {"this_calculation": ["r²SCAN single point with force-theorem magnetic anisotropy, stopped by an error (28 atoms, 36 k-points, spin-polarised): 65 s on 16 vCPUs (AMD EPYC).", "r²SCAN single point (28 atoms, 36 k-points, spin-polarised): 27 s on 16 vCPUs (AMD EPYC).", "pymatgen, Ewald sums of magnetic dipoles: 1 s on 4 vCPUs (Intel Xeon).", "Together these used 25 vCPU-minutes."]}}